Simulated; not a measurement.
{"material": "monolayer h-BN on Al(110)", "family": "monolayer boron nitride on conductors", "design": {"channel": "h-BN", "contact": "Al", "face": "(110)"}, "system": "monolayer h-BN on Al(110)", "channel": "h-BN", "contact": "Al", "contact_structure": "fcc", "contact_face": "(110)", "method": "One unstrained sheet on a slab of the contact, relaxed in r²SCAN+rVV10 by our DFT code, with 0.1 eV of Gaussian smearing, from a structure that the learned potential PET-MAD had chosen and relaxed. The free sheet's HSE06 band edges, with spin–orbit shifts from r²SCAN in VASP, are placed by the electrostatic potential at the sheet's innermost atoms. The values are the cells' weighted mean.", "check_against_measurements": {"summary": "Against published spectra on nine clean conductors (graphite, and faces of Cu, Ni, Pt, Ir, Rh and Ru, such as those of Fernandez et al.), the hole barriers were all too low, by 0.49 eV on average. The change from one contact to another was 0.40 eV off (root mean square), against 0.93 for predicting no change, or 0.39 against 0.52 without Ni. Rh counts at the upper of its two bands, and Ru at an upper band that was read by eye from a figure of Brugger et al. (2008). With the value that they state, the change is 1.14 eV off, against 1.44. A tenth measured contact gave no result. The other properties, the metallic compounds and the layered conductors but graphite weren't compared. These figures are from single relaxations, with no second start close to the contact.", "properties": {"hole barrier": {"bar": "missed, with an error in a change of 1.14 eV if Ru counts at its source's own value, against a bar of 0.40 and 1.44 for predicting no change, though the least resolved change rests on the 0.40 eV that its upper band gives", "least_change_taken_as_resolved": "0.4 eV"}}}, "known_limit": "A grown sheet's large moiré, with its tightly and loosely bound regions, isn't represented. Free h-BN's calculated conduction edge lies at Γ and near the vacuum level, so it is probably a diffuse state outside the sheet, which a contact would move. It was shifted rigidly all the same. The barrier to the sheet's own band at K is about 0.5 eV higher.", "limits": "This is an ideal, clean and static contact to an undoped sheet, unlike a metal that is evaporated straight onto one. The free sheet's edges are moved rigidly, which leaves out the contact's screening of the gap and the mixing of their states. Barriers read from transistors can be far lower. Only pure Fe, Co and Ni have spin, and no charge density wave is looked for, though a contact's free top layer can relax into one. The sheet can shift one thin slab's work function by up to about 0.3 eV.", "definitions": "The electron barrier is the sheet's conduction edge less the Fermi level, and the hole barrier the Fermi level less its valence edge. The spacing is between the two facing planes of atoms. The work of separation parts the two without letting either relax.", "free_sheet": {"structure": "honeycomb", "lattice_A": [2.499, 2.499], "ionisation_energy_eV": 6.576, "electron_affinity_eV": 0.955}, "values": {"electron_barrier_eV": 2.523, "hole_barrier_eV": 3.098, "work_function_of_slab_underside_eV": 4.007, "vacuum_level_change_on_adding_sheet_eV": -0.455, "rigid_work_of_separation_J_per_m2": 0.257, "spacing_between_outer_planes_A": 3.525}, "cells": [{"contact_thickness": "6 planes", "contact_strains": [0.0142, -0.0177], "area_A2": 156.9, "weight": 0.5, "values": {"electron_barrier_eV": 2.461, "hole_barrier_eV": 3.16, "work_function_of_slab_underside_eV": 3.95, "vacuum_level_change_on_adding_sheet_eV": -0.459, "rigid_work_of_separation_J_per_m2": 0.257, "spacing_between_outer_planes_A": 3.521}, "largest_force_eV_per_A": 0.027, "structure_from_learned_potential": {"cell_A": [[-3.749, 10.823, 0.0], [-13.747, -2.165, 0.0], [0.0, 0.0, 24.431]], "symbols": ["B", "N", "B", "N", "B", "N", "B", "N", "B", "N", "B", "N", "B", "N", "B", "N", "B", "N", "B", "N", "B", "N", "B", "N", "B", "N", "B", "N", "B", "N", "B", "N", "B", "N", "B", "N", "B", "N", "B", "N", "B", "N", "B", "N", "B", "N", "B", "N", "B", "N", "B", "N", "B", "N", "B", "N", "B", "N", "Al", "Al", "Al", "Al", "Al", "Al", "Al", "Al", "Al", "Al", "Al", "Al", "Al", "Al", "Al", "Al", "Al", "Al", "Al", "Al", "Al", "Al", "Al", "Al", "Al", "Al", "Al", "Al", "Al", "Al", "Al", "Al", "Al", "Al", "Al", "Al", "Al", "Al", "Al", "Al", "Al", "Al", "Al", "Al", "Al", "Al", "Al", "Al", "Al", "Al", "Al", "Al", "Al", "Al", "Al", "Al", "Al", "Al", "Al", "Al", "Al", "Al", "Al", "Al", "Al", "Al", "Al", "Al", "Al", "Al", "Al", "Al", "Al", "Al", "Al", "Al", "Al", "Al", "Al", "Al", "Al", "Al", "Al", "Al"], "positions_A": [[-23.924, 5.888, 17.342], [-23.922, 7.331, 17.34], [-25.176, 8.054, 17.39], [-25.176, 9.499, 17.4], [-26.423, 10.218, 17.412], [-26.427, 11.659, 17.408], [-27.673, 12.38, 17.375], [-27.669, 13.823, 17.335], [-21.424, 5.888, 17.375], [-21.424, 7.334, 17.345], [-22.674, 8.055, 17.346], [-22.678, 9.496, 17.357], [-23.926, 10.217, 17.394], [-23.923, 11.658, 17.42], [-25.175, 12.382, 17.431], [-25.174, 13.828, 17.406], [-26.421, 14.546, 17.366], [-26.426, 15.988, 17.35], [-18.925, 5.89, 17.419], [-18.93, 7.333, 17.392], [-20.174, 8.052, 17.352], [-20.173, 9.495, 17.323], [-21.426, 10.218, 17.356], [-21.424, 11.663, 17.37], [-22.676, 12.384, 17.413], [-22.679, 13.826, 17.418], [-23.924, 14.545, 17.41], [-23.922, 15.987, 17.393], [-16.427, 5.888, 17.406], [-16.428, 7.329, 17.417], [-17.677, 8.052, 17.412], [-17.673, 9.497, 17.374], [-18.923, 10.218, 17.348], [-18.926, 11.662, 17.337], [-20.176, 12.382, 17.357], [-20.176, 13.824, 17.372], [-21.428, 14.547, 17.416], [-21.423, 15.992, 17.417], [-13.93, 5.889, 17.369], [-13.925, 7.331, 17.389], [-15.178, 8.054, 17.425], [-15.18, 9.499, 17.418], [-16.424, 10.217, 17.389], [-16.426, 11.659, 17.368], [-17.676, 12.381, 17.345], [-17.674, 13.825, 17.326], [-18.927, 14.549, 17.364], [-18.928, 15.992, 17.38], [-11.427, 5.89, 17.345], [-11.428, 7.334, 17.344], [-12.678, 8.054, 17.376], [-12.68, 9.494, 17.396], [-13.928, 10.216, 17.42], [-13.923, 11.66, 17.411], [-15.175, 12.383, 17.4], [-15.176, 13.828, 17.368], [-16.425, 14.547, 17.341], [-16.428, 15.99, 17.336], [-0.005, 0.006, 13.936], [-2.506, 1.243, 13.931], [-3.12, 6.032, 13.932], [-4.995, 2.483, 13.922], [-6.874, -1.077, 13.936], [-5.627, 7.272, 13.935], [-7.501, 3.716, 13.933], [-9.378, 0.157, 13.933], [-8.129, 8.509, 13.927], [-10.005, 4.957, 13.933], [-11.883, 1.395, 13.93], [-12.5, 6.187, 13.921], [-14.374, 2.634, 13.926], [-14.995, 7.422, 13.927], [-11.566, -0.999, 12.684], [-14.066, 0.236, 12.68], [-14.685, 5.029, 12.672], [-2.815, 3.641, 12.676], [-4.689, 0.083, 12.681], [-3.441, 8.432, 12.687], [-5.315, 4.881, 12.68], [-7.19, 1.32, 12.686], [-5.941, 9.67, 12.687], [-7.816, 6.114, 12.685], [-9.69, 2.558, 12.688], [-10.315, 7.353, 12.68], [-12.186, 3.792, 12.679], [-12.814, 8.59, 12.68], [-9.373, 0.155, 11.147], [-11.872, 1.392, 11.147], [-12.497, 6.184, 11.147], [-14.372, 2.628, 11.147], [-2.499, 1.237, 11.147], [-14.997, 7.421, 11.147], [-3.124, 6.03, 11.147], [-4.999, 2.474, 11.147], [0.0, 0.0, 11.147], [-5.624, 7.267, 11.147], [-7.498, 3.711, 11.147], [-8.123, 8.504, 11.147], [-9.998, 4.948, 11.147], [-10.623, 9.74, 11.147], [-7.186, 1.314, 9.803], [-9.685, 2.551, 9.803], [-10.31, 7.344, 9.803], [-12.185, 3.788, 9.803], [-14.059, 0.232, 9.803], [-12.81, 8.581, 9.803], [-14.684, 5.025, 9.803], [-2.812, 3.633, 9.803], [-11.56, -1.005, 9.803], [-3.437, 8.426, 9.803], [-5.311, 4.87, 9.803], [-5.936, 9.663, 9.803], [-7.811, 6.107, 9.803], [-4.686, 0.077, 9.803], [-4.999, 2.474, 8.284], [-7.498, 3.711, 8.284], [-8.123, 8.504, 8.284], [-9.998, 4.948, 8.284], [-11.872, 1.392, 8.284], [-6.873, -1.082, 8.284], [-12.497, 6.184, 8.284], [-14.372, 2.628, 8.284], [-9.373, 0.155, 8.284], [-14.997, 7.421, 8.284], [-3.124, 6.03, 8.284], [0.0, 0.0, 8.284], [-5.624, 7.267, 8.284], [-2.499, 1.237, 8.284], [-2.812, 3.633, 7.0], [-5.311, 4.87, 7.0], [-5.936, 9.663, 7.0], [-7.811, 6.107, 7.0], [-9.685, 2.551, 7.0], [-4.686, 0.077, 7.0], [-10.31, 7.344, 7.0], [-12.185, 3.788, 7.0], [-7.186, 1.314, 7.0], [-12.81, 8.581, 7.0], [-14.684, 5.025, 7.0], [-11.56, -1.005, 7.0], [-3.437, 8.426, 7.0], [-14.059, 0.232, 7.0]]}, "structure_after_dft": {"cell_A": [[-3.749, 10.823, 0.0], [-13.747, -2.165, 0.0], [0.0, 0.0, 24.431]], "symbols": ["B", "N", "B", "N", "B", "N", "B", "N", "B", "N", "B", "N", "B", "N", "B", "N", "B", "N", "B", "N", "B", "N", "B", "N", "B", "N", "B", "N", "B", "N", "B", "N", "B", "N", "B", "N", "B", "N", "B", "N", "B", "N", "B", "N", "B", "N", "B", "N", "B", "N", "B", "N", "B", "N", "B", "N", "B", "N", "Al", "Al", "Al", "Al", "Al", "Al", "Al", "Al", "Al", "Al", "Al", "Al", "Al", "Al", "Al", "Al", "Al", "Al", "Al", "Al", "Al", "Al", "Al", "Al", "Al", "Al", "Al", "Al", "Al", "Al", "Al", "Al", "Al", "Al", "Al", "Al", "Al", "Al", "Al", "Al", "Al", "Al", "Al", "Al", "Al", "Al", "Al", "Al", "Al", "Al", "Al", "Al", "Al", "Al", "Al", "Al", "Al", "Al", "Al", "Al", "Al", "Al", "Al", "Al", "Al", "Al", "Al", "Al", "Al", "Al", "Al", "Al", "Al", "Al", "Al", "Al", "Al", "Al", "Al", "Al", "Al", "Al", "Al", "Al"], "positions_A": [[-23.922, 5.89, 17.392], [-23.922, 7.334, 17.402], [-25.173, 8.056, 17.413], [-25.172, 9.498, 17.427], [-26.421, 10.22, 17.428], [-26.421, 11.662, 17.429], [-27.67, 12.382, 17.406], [-27.67, 13.827, 17.397], [-21.422, 5.89, 17.403], [-21.422, 7.333, 17.396], [-22.672, 8.056, 17.394], [-22.672, 9.498, 17.404], [-23.922, 10.219, 17.419], [-23.922, 11.662, 17.439], [-25.172, 12.384, 17.428], [-25.171, 13.827, 17.426], [-26.42, 14.549, 17.403], [-26.421, 15.992, 17.399], [-18.922, 5.891, 17.424], [-18.923, 7.334, 17.416], [-20.172, 8.054, 17.397], [-20.172, 9.498, 17.395], [-21.423, 10.22, 17.398], [-21.423, 11.663, 17.412], [-22.673, 12.385, 17.424], [-22.672, 13.827, 17.432], [-23.921, 14.548, 17.426], [-23.921, 15.992, 17.427], [-16.424, 5.89, 17.425], [-16.424, 7.333, 17.437], [-17.673, 8.054, 17.419], [-17.673, 9.498, 17.415], [-18.922, 10.22, 17.397], [-18.923, 11.663, 17.395], [-20.173, 12.384, 17.401], [-20.173, 13.827, 17.416], [-21.424, 14.549, 17.424], [-21.422, 15.992, 17.437], [-13.925, 5.89, 17.402], [-13.924, 7.334, 17.423], [-15.174, 8.056, 17.426], [-15.174, 9.498, 17.428], [-16.422, 10.219, 17.414], [-16.423, 11.662, 17.411], [-17.673, 12.383, 17.394], [-17.674, 13.827, 17.392], [-18.924, 14.55, 17.4], [-18.923, 15.992, 17.41], [-11.425, 5.891, 17.388], [-11.425, 7.333, 17.395], [-12.675, 8.055, 17.409], [-12.675, 9.498, 17.426], [-13.924, 10.219, 17.428], [-13.924, 11.662, 17.437], [-15.173, 12.384, 17.413], [-15.174, 13.827, 17.402], [-16.423, 14.549, 17.388], [-16.424, 15.992, 17.39], [-0.001, 0.002, 13.89], [-2.5, 1.237, 13.889], [-3.12, 6.03, 13.892], [-4.996, 2.475, 13.891], [-6.871, -1.082, 13.889], [-5.625, 7.267, 13.892], [-7.5, 3.712, 13.895], [-9.372, 0.154, 13.894], [-8.124, 8.506, 13.888], [-10.001, 4.952, 13.891], [-11.876, 1.392, 13.89], [-12.496, 6.185, 13.888], [-14.368, 2.631, 13.889], [-14.995, 7.423, 13.892], [-11.56, -1.004, 12.607], [-14.062, 0.233, 12.603], [-14.684, 5.027, 12.606], [-2.811, 3.634, 12.602], [-4.687, 0.079, 12.602], [-3.437, 8.427, 12.604], [-5.312, 4.871, 12.607], [-7.186, 1.316, 12.606], [-5.936, 9.663, 12.604], [-7.812, 6.108, 12.608], [-9.686, 2.551, 12.613], [-10.311, 7.346, 12.601], [-12.184, 3.789, 12.601], [-12.81, 8.581, 12.603], [-9.373, 0.155, 11.119], [-11.872, 1.392, 11.119], [-12.497, 6.184, 11.119], [-14.372, 2.628, 11.119], [-2.499, 1.237, 11.119], [-14.997, 7.421, 11.119], [-3.124, 6.03, 11.119], [-4.999, 2.474, 11.119], [0.0, 0.0, 11.119], [-5.624, 7.267, 11.119], [-7.498, 3.711, 11.119], [-8.123, 8.504, 11.119], [-9.998, 4.948, 11.119], [-10.623, 9.74, 11.119], [-7.186, 1.314, 9.791], [-9.685, 2.551, 9.791], [-10.31, 7.344, 9.791], [-12.185, 3.788, 9.791], [-14.059, 0.232, 9.791], [-12.81, 8.581, 9.791], [-14.684, 5.025, 9.791], [-2.812, 3.633, 9.791], [-11.56, -1.005, 9.791], [-3.437, 8.426, 9.791], [-5.311, 4.87, 9.791], [-5.936, 9.663, 9.791], [-7.811, 6.107, 9.791], [-4.686, 0.077, 9.791], [-4.999, 2.474, 8.312], [-7.498, 3.711, 8.312], [-8.123, 8.504, 8.312], [-9.998, 4.948, 8.312], [-11.872, 1.392, 8.312], [-6.873, -1.082, 8.312], [-12.497, 6.184, 8.312], [-14.372, 2.628, 8.312], [-9.373, 0.155, 8.312], [-14.997, 7.421, 8.312], [-3.124, 6.03, 8.312], [0.0, 0.0, 8.312], [-5.624, 7.267, 8.312], [-2.499, 1.237, 8.312], [-2.812, 3.633, 7.013], [-5.311, 4.87, 7.013], [-5.936, 9.663, 7.013], [-7.811, 6.107, 7.013], [-9.685, 2.551, 7.013], [-4.686, 0.077, 7.013], [-10.31, 7.344, 7.013], [-12.185, 3.788, 7.013], [-7.186, 1.314, 7.013], [-12.81, 8.581, 7.013], [-14.684, 5.025, 7.013], [-11.56, -1.005, 7.013], [-3.437, 8.426, 7.013], [-14.059, 0.232, 7.013]]}}, {"contact_thickness": "7 planes", "contact_strains": [0.0142, -0.0177], "area_A2": 156.9, "weight": 0.5, "values": {"electron_barrier_eV": 2.585, "hole_barrier_eV": 3.036, "work_function_of_slab_underside_eV": 4.065, "vacuum_level_change_on_adding_sheet_eV": -0.451, "rigid_work_of_separation_J_per_m2": 0.256, "spacing_between_outer_planes_A": 3.529}, "largest_force_eV_per_A": 0.029, "structure_from_learned_potential": {"cell_A": [[-3.749, 10.823, 0.0], [-13.747, -2.165, 0.0], [0.0, 0.0, 25.908]], "symbols": ["B", "N", "B", "N", "B", "N", "B", "N", "B", "N", "B", "N", "B", "N", "B", "N", "B", "N", "B", "N", "B", "N", "B", "N", "B", "N", "B", "N", "B", "N", "B", "N", "B", "N", "B", "N", "B", "N", "B", "N", "B", "N", "B", "N", "B", "N", "B", "N", "B", "N", "B", "N", "B", "N", "B", "N", "B", "N", "Al", "Al", "Al", "Al", "Al", "Al", "Al", "Al", "Al", "Al", "Al", "Al", "Al", "Al", "Al", "Al", "Al", "Al", "Al", "Al", "Al", "Al", "Al", "Al", "Al", "Al", "Al", "Al", "Al", "Al", "Al", "Al", "Al", "Al", "Al", "Al", "Al", "Al", "Al", "Al", "Al", "Al", "Al", "Al", "Al", "Al", "Al", "Al", "Al", "Al", "Al", "Al", "Al", "Al", "Al", "Al", "Al", "Al", "Al", "Al", "Al", "Al", "Al", "Al", "Al", "Al", "Al", "Al", "Al", "Al", "Al", "Al", "Al", "Al", "Al", "Al", "Al", "Al", "Al", "Al", "Al", "Al", "Al", "Al", "Al", "Al", "Al", "Al", "Al", "Al", "Al", "Al", "Al", "Al", "Al", "Al", "Al", "Al"], "positions_A": [[-17.634, 7.524, 18.857], [-17.63, 8.967, 18.818], [-18.883, 9.691, 18.822], [-18.884, 11.136, 18.821], [-20.134, 11.855, 18.85], [-20.136, 13.296, 18.868], [-21.386, 14.018, 18.895], [-21.38, 15.462, 18.887], [-15.136, 7.526, 18.908], [-15.135, 8.972, 18.884], [-16.382, 9.69, 18.846], [-16.386, 11.132, 18.828], [-17.635, 11.854, 18.82], [-17.632, 13.297, 18.818], [-18.886, 14.02, 18.862], [-18.886, 15.465, 18.87], [-20.133, 16.184, 18.887], [-20.137, 17.626, 18.889], [-12.637, 7.527, 18.878], [-12.64, 8.969, 18.886], [-13.886, 9.688, 18.886], [-13.883, 11.13, 18.873], [-15.134, 11.854, 18.855], [-15.134, 13.3, 18.827], [-16.384, 14.02, 18.822], [-16.388, 15.462, 18.828], [-17.637, 16.183, 18.865], [-17.633, 17.625, 18.892], [-10.137, 7.526, 18.828], [-10.136, 8.968, 18.843], [-11.388, 9.691, 18.887], [-11.385, 11.135, 18.891], [-12.635, 11.856, 18.895], [-12.64, 13.299, 18.872], [-13.884, 14.019, 18.834], [-13.882, 15.462, 18.803], [-15.136, 16.185, 18.828], [-15.136, 17.63, 18.837], [-7.636, 7.524, 18.825], [-7.635, 8.969, 18.808], [-8.887, 9.692, 18.837], [-8.889, 11.135, 18.853], [-10.137, 11.854, 18.882], [-10.138, 13.295, 18.896], [-11.387, 14.018, 18.893], [-11.384, 15.464, 18.857], [-12.633, 16.185, 18.827], [-12.637, 17.627, 18.815], [-5.135, 7.526, 18.878], [-5.137, 8.972, 18.849], [-6.386, 9.69, 18.822], [-6.388, 11.133, 18.814], [-7.64, 11.855, 18.846], [-7.635, 13.298, 18.863], [-8.888, 14.02, 18.899], [-8.89, 15.465, 18.89], [-10.135, 16.183, 18.867], [-10.135, 17.625, 18.847], [-0.004, 0.007, 15.406], [-2.501, 1.237, 15.4], [-3.127, 6.028, 15.409], [-4.998, 2.474, 15.404], [-6.864, -1.081, 15.407], [-5.632, 7.267, 15.405], [-7.502, 3.715, 15.408], [-9.372, 0.159, 15.412], [-8.122, 8.506, 15.4], [-10.002, 4.949, 15.404], [-11.876, 1.394, 15.402], [-12.491, 6.188, 15.399], [-14.37, 2.631, 15.408], [-14.999, 7.424, 15.409], [-11.562, -0.999, 14.125], [-14.063, 0.238, 14.122], [-14.688, 5.029, 14.129], [-2.815, 3.639, 14.122], [-4.686, 0.081, 14.118], [-3.442, 8.429, 14.127], [-5.316, 4.875, 14.127], [-7.19, 1.318, 14.124], [-5.937, 9.666, 14.121], [-7.816, 6.11, 14.118], [-9.69, 2.555, 14.126], [-10.313, 7.349, 14.118], [-12.187, 3.791, 14.12], [-12.812, 8.589, 14.129], [-9.373, 0.155, 12.635], [-11.872, 1.392, 12.635], [-12.497, 6.184, 12.635], [-14.372, 2.628, 12.635], [-2.499, 1.237, 12.635], [-14.997, 7.421, 12.635], [-3.124, 6.03, 12.635], [-4.999, 2.474, 12.635], [0.0, 0.0, 12.635], [-5.624, 7.267, 12.635], [-7.498, 3.711, 12.635], [-8.123, 8.504, 12.635], [-9.998, 4.948, 12.635], [-10.623, 9.74, 12.635], [-7.186, 1.314, 11.214], [-9.685, 2.551, 11.214], [-10.31, 7.344, 11.214], [-12.185, 3.788, 11.214], [-14.059, 0.232, 11.214], [-12.81, 8.581, 11.214], [-14.684, 5.025, 11.214], [-2.812, 3.633, 11.214], [-11.56, -1.005, 11.214], [-3.437, 8.426, 11.214], [-5.311, 4.87, 11.214], [-5.936, 9.663, 11.214], [-7.811, 6.107, 11.214], [-4.686, 0.077, 11.214], [-4.999, 2.474, 9.794], [-7.498, 3.711, 9.794], [-8.123, 8.504, 9.794], [-9.998, 4.948, 9.794], [-11.872, 1.392, 9.794], [-6.873, -1.082, 9.794], [-12.497, 6.184, 9.794], [-14.372, 2.628, 9.794], [-9.373, 0.155, 9.794], [-14.997, 7.421, 9.794], [-3.124, 6.03, 9.794], [0.0, 0.0, 9.794], [-5.624, 7.267, 9.794], [-2.499, 1.237, 9.794], [-2.812, 3.633, 8.323], [-5.311, 4.87, 8.323], [-5.936, 9.663, 8.323], [-7.811, 6.107, 8.323], [-9.685, 2.551, 8.323], [-4.686, 0.077, 8.323], [-10.31, 7.344, 8.323], [-12.185, 3.788, 8.323], [-7.186, 1.314, 8.323], [-12.81, 8.581, 8.323], [-14.684, 5.025, 8.323], [-11.56, -1.005, 8.323], [-3.437, 8.426, 8.323], [-14.059, 0.232, 8.323], [-14.372, 2.628, 7.0], [-3.124, 6.03, 7.0], [0.0, 0.0, 7.0], [-5.624, 7.267, 7.0], [-7.498, 3.711, 7.0], [-2.499, 1.237, 7.0], [-8.123, 8.504, 7.0], [-9.998, 4.948, 7.0], [-4.999, 2.474, 7.0], [-6.873, -1.082, 7.0], [-12.497, 6.184, 7.0], [-9.373, 0.155, 7.0], [-14.997, 7.421, 7.0], [-11.872, 1.392, 7.0]]}, "structure_after_dft": {"cell_A": [[-3.749, 10.823, 0.0], [-13.747, -2.165, 0.0], [0.0, 0.0, 25.908]], "symbols": ["B", "N", "B", "N", "B", "N", "B", "N", "B", "N", "B", "N", "B", "N", "B", "N", "B", "N", "B", "N", "B", "N", "B", "N", "B", "N", "B", "N", "B", "N", "B", "N", "B", "N", "B", "N", "B", "N", "B", "N", "B", "N", "B", "N", "B", "N", "B", "N", "B", "N", "B", "N", "B", "N", "B", "N", "B", "N", "Al", "Al", "Al", "Al", "Al", "Al", "Al", "Al", "Al", "Al", "Al", "Al", "Al", "Al", "Al", "Al", "Al", "Al", "Al", "Al", "Al", "Al", "Al", "Al", "Al", "Al", "Al", "Al", "Al", "Al", "Al", "Al", "Al", "Al", "Al", "Al", "Al", "Al", "Al", "Al", "Al", "Al", "Al", "Al", "Al", "Al", "Al", "Al", "Al", "Al", "Al", "Al", "Al", "Al", "Al", "Al", "Al", "Al", "Al", "Al", "Al", "Al", "Al", "Al", "Al", "Al", "Al", "Al", "Al", "Al", "Al", "Al", "Al", "Al", "Al", "Al", "Al", "Al", "Al", "Al", "Al", "Al", "Al", "Al", "Al", "Al", "Al", "Al", "Al", "Al", "Al", "Al", "Al", "Al", "Al", "Al", "Al", "Al"], "positions_A": [[-17.63, 7.528, 18.885], [-17.63, 8.973, 18.878], [-18.88, 9.695, 18.868], [-18.88, 11.137, 18.874], [-20.13, 11.859, 18.89], [-20.13, 13.302, 18.91], [-21.38, 14.023, 18.91], [-21.379, 15.466, 18.919], [-15.131, 7.53, 18.908], [-15.131, 8.973, 18.904], [-16.379, 9.694, 18.881], [-16.38, 11.138, 18.876], [-17.631, 11.858, 18.87], [-17.631, 13.302, 18.881], [-18.882, 14.024, 18.895], [-18.88, 15.466, 18.91], [-20.129, 16.188, 18.91], [-20.13, 17.631, 18.91], [-12.632, 7.531, 18.899], [-12.632, 8.973, 18.911], [-13.881, 9.694, 18.904], [-13.881, 11.138, 18.907], [-15.13, 11.859, 18.88], [-15.131, 13.302, 18.872], [-16.38, 14.024, 18.87], [-16.38, 15.467, 18.881], [-17.631, 16.188, 18.898], [-17.63, 17.631, 18.918], [-10.132, 7.53, 18.875], [-10.132, 8.973, 18.894], [-11.383, 9.695, 18.904], [-11.382, 11.137, 18.918], [-12.63, 11.859, 18.904], [-12.631, 13.302, 18.896], [-13.88, 14.022, 18.873], [-13.881, 15.467, 18.87], [-15.132, 16.189, 18.872], [-15.131, 17.631, 18.884], [-7.632, 7.529, 18.871], [-7.633, 8.973, 18.871], [-8.883, 9.695, 18.879], [-8.882, 11.137, 18.89], [-10.132, 11.859, 18.906], [-10.132, 13.302, 18.921], [-11.382, 14.023, 18.9], [-11.381, 15.466, 18.894], [-12.63, 16.189, 18.872], [-12.631, 17.631, 18.87], [-5.132, 7.53, 18.893], [-5.133, 8.972, 18.88], [-6.382, 9.694, 18.866], [-6.383, 11.138, 18.871], [-7.634, 11.859, 18.883], [-7.633, 13.302, 18.906], [-8.883, 14.024, 18.91], [-8.882, 15.466, 18.911], [-10.131, 16.188, 18.894], [-10.132, 17.631, 18.89], [-0.001, 0.002, 15.362], [-2.498, 1.236, 15.361], [-3.123, 6.031, 15.365], [-4.997, 2.474, 15.363], [-6.873, -1.087, 15.366], [-5.626, 7.266, 15.361], [-7.5, 3.712, 15.362], [-9.375, 0.155, 15.364], [-8.12, 8.504, 15.362], [-9.998, 4.944, 15.362], [-11.872, 1.393, 15.36], [-12.495, 6.183, 15.362], [-14.368, 2.627, 15.363], [-14.998, 7.423, 15.363], [-11.56, -1.005, 14.079], [-14.059, 0.232, 14.079], [-14.683, 5.025, 14.084], [-2.811, 3.633, 14.079], [-4.687, 0.077, 14.084], [-3.437, 8.426, 14.08], [-5.311, 4.87, 14.083], [-7.185, 1.313, 14.081], [-5.936, 9.663, 14.078], [-7.812, 6.107, 14.078], [-9.685, 2.55, 14.077], [-10.309, 7.343, 14.08], [-12.184, 3.788, 14.078], [-12.81, 8.58, 14.084], [-9.373, 0.155, 12.603], [-11.872, 1.392, 12.603], [-12.497, 6.184, 12.603], [-14.372, 2.628, 12.603], [-2.499, 1.237, 12.603], [-14.997, 7.421, 12.603], [-3.124, 6.03, 12.603], [-4.999, 2.474, 12.603], [0.0, 0.0, 12.603], [-5.624, 7.267, 12.603], [-7.498, 3.711, 12.603], [-8.123, 8.504, 12.603], [-9.998, 4.948, 12.603], [-10.623, 9.74, 12.603], [-7.186, 1.314, 11.196], [-9.685, 2.551, 11.196], [-10.31, 7.344, 11.196], [-12.185, 3.788, 11.196], [-14.059, 0.232, 11.196], [-12.81, 8.581, 11.196], [-14.684, 5.025, 11.196], [-2.812, 3.633, 11.196], [-11.56, -1.005, 11.196], [-3.437, 8.426, 11.196], [-5.311, 4.87, 11.196], [-5.936, 9.663, 11.196], [-7.811, 6.107, 11.196], [-4.686, 0.077, 11.196], [-4.999, 2.474, 9.788], [-7.498, 3.711, 9.788], [-8.123, 8.504, 9.788], [-9.998, 4.948, 9.788], [-11.872, 1.392, 9.788], [-6.873, -1.082, 9.788], [-12.497, 6.184, 9.788], [-14.372, 2.628, 9.788], [-9.373, 0.155, 9.788], [-14.997, 7.421, 9.788], [-3.124, 6.03, 9.788], [0.0, 0.0, 9.788], [-5.624, 7.267, 9.788], [-2.499, 1.237, 9.788], [-2.812, 3.633, 8.316], [-5.311, 4.87, 8.316], [-5.936, 9.663, 8.316], [-7.811, 6.107, 8.316], [-9.685, 2.551, 8.316], [-4.686, 0.077, 8.316], [-10.31, 7.344, 8.316], [-12.185, 3.788, 8.316], [-7.186, 1.314, 8.316], [-12.81, 8.581, 8.316], [-14.684, 5.025, 8.316], [-11.56, -1.005, 8.316], [-3.437, 8.426, 8.316], [-14.059, 0.232, 8.316], [-14.372, 2.628, 7.021], [-3.124, 6.03, 7.021], [0.0, 0.0, 7.021], [-5.624, 7.267, 7.021], [-7.498, 3.711, 7.021], [-2.499, 1.237, 7.021], [-8.123, 8.504, 7.021], [-9.998, 4.948, 7.021], [-4.999, 2.474, 7.021], [-6.873, -1.082, 7.021], [-12.497, 6.184, 7.021], [-9.373, 0.155, 7.021], [-14.997, 7.421, 7.021], [-11.872, 1.392, 7.021]]}}], "notes_on_the_results": {"notes": ["in the first cell, a second start, pressed to 2.2 Å from the contact, found no lower minimum close to it", "in the second cell, a second start, pressed to 2.2 Å from the contact, found no lower minimum close to it"]}, "run_times": ["starting structure from the learned potential PET-MAD, 2 runs (142 to 156 atoms): 91 to 101 s each on 16 vCPUs (AMD EPYC).", "r²SCAN+rVV10 relaxation in our DFT code, 6 runs (142 to 156 atoms): 101 to 847 s each on 60 vCPUs (AMD EPYC, Intel Xeon).", "r²SCAN+rVV10 single point in our DFT code, 2 runs (142 to 156 atoms): 75 to 174 s each on 60 vCPUs (AMD EPYC, Intel Xeon).", "r²SCAN+rVV10 single points on the whole and its two parts in our DFT code, 2 runs (142 to 156 atoms): 119 to 206 s each on 60 vCPUs (AMD EPYC, Intel Xeon)."]}